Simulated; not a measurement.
{"formula": "HfRhP", "space_group": "Pnma", "property": "plasma frequency and Fermi velocity", "method": {"name": "r²SCAN", "program": "The DFT code and BoltzTraP2 26.3.1", "known_error": "In our tests on 28 metals, its plasma frequencies missed the measured ones by 13% in the median and were mostly too high, most of all in the magnets Fe and FeSn, at 1.7 and 2.6 times the measured."}, "notes": ["BoltzTraP2 interpolated the bands from 3600 irreducible k-points. The sums over the Fermi surface are at 300 K, without spin–orbit coupling. The plasma frequency is Drude's, unscreened. All electrons are taken to have one mean free path λ, which isn't calculated. Correlations that make electrons heavier are left out."], "caution": "Some of these results are doubtful; see the notes after them.", "structure": {"cell": {"a": 6.451, "b": 3.767, "c": 7.379}, "sites": [["Hf", "4c", 0.0284, 0.25, 0.1801], ["Rh", "4c", 0.1445, 0.25, 0.5635], ["P", "4c", 0.257, 0.25, 0.8766]], "relaxed_in": "r²SCAN", "starting_structure": "a calculated one, made by putting other elements into a structure from the Materials Project or the Crystallography Open Database and relaxing it with the learned potential PET-OMat"}, "values": {"plasma_frequency_eV": 0.93, "rms_fermi_velocity_1e5_m_per_s": 2.95, "resistivity_times_mean_free_path_1e-16_ohm_m2": 188, "lowest_plasma_frequency_eV": 0.89, "highest_plasma_frequency_eV": 0.98, "resistivity_times_mean_free_path_along_best_axis_1e-16_ohm_m2": 174, "resistivity_times_mean_free_path_along_worst_axis_1e-16_ohm_m2": 201}, "ground_state": {"method": "r²SCAN", "program": "dft", "energy_above_hull_meV_per_atom": 0, "magnetic_order": "none"}, "notes_on_the_results": {"notes": ["The plasma frequency is 0.98 eV along c, 0.91 along a and 0.89 along b, with a root mean square of 0.93. On their own k-mesh, these sums have 0.056 states per eV and atom at the Fermi level.", "The resistivity times λ is 174 × 10⁻¹⁶ Ω m² along c, 191 along b and 201 along a, with a harmonic mean of 188.", "In this method it has few carriers, whose number rests on a slight overlap of the bands, so these figures are only rough."]}, "run_times": {"this_property": ["r²SCAN single point with band energies, 11 runs (12 atoms, 270 k-points): from 9 s (bands at 84 k-points) to 37 s (bands at 1,200 k-points) on 16 vCPUs (AMD EPYC), summing to 4.2 min.", "BoltzTraP2, band interpolation and Boltzmann transport, 4 runs (12 atoms, 6 bands): from 2 s (210 irreducible k-points) to 8 s (1,344 irreducible k-points) on 4 vCPUs (Intel Xeon), summing to 16 s.", "BoltzTraP2, band interpolation and Boltzmann transport (12 atoms, 6 bands, 3,600 irreducible k-points): 56 s on 32 vCPUs (AMD EPYC).", "Together these used 98 vCPU-minutes."]}}